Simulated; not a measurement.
{"formula": "Ti5MnRu4", "space_group": "P4/mmm", "property": "plasma frequency and Fermi velocity", "method": {"name": "r²SCAN", "program": "The DFT code and BoltzTraP2 26.3.1", "known_error": "In our tests on 28 metals, its plasma frequencies missed the measured ones by 13% in the median and were mostly too high, most of all in the magnets Fe and FeSn, at 1.7 and 2.6 times the measured."}, "notes": ["BoltzTraP2 interpolated the bands from 891 irreducible k-points. The sums over the Fermi surface are at 300 K, without spin–orbit coupling. The plasma frequency is Drude's, unscreened. All electrons are taken to have one mean free path λ, which isn't calculated. Correlations that make electrons heavier are left out.", "These are the figures of the magnetic order that is given, and can change much with that order.", "The remaining notes are on the crystal's structure and ground state.", "r²SCAN can give a metal moments that are too large, or that the real one lacks, and can choose the wrong order."], "caution": "The crystal's structure or ground state is in some doubt; see the notes after the results.", "structure": {"cell": {"a": 3.053, "c": 15.287}, "sites": [["Ti", "1a", 0, 0, 0], ["Ti", "2g", 0, 0, 0.2018], ["Ti", "2g", 0, 0, 0.4027], ["Mn", "1d", 0.5, 0.5, 0.5], ["Ru", "2h", 0.5, 0.5, 0.1004], ["Ru", "2h", 0.5, 0.5, 0.3012]], "relaxed_in": "r²SCAN", "starting_structure": "a calculated one from the Open Quantum Materials Database"}, "values": {"plasma_frequency_eV": 4.08, "rms_fermi_velocity_1e5_m_per_s": 5.28, "resistivity_times_mean_free_path_1e-16_ohm_m2": 17.2, "lowest_plasma_frequency_eV": 3.32, "highest_plasma_frequency_eV": 4.41, "resistivity_times_mean_free_path_along_best_axis_1e-16_ohm_m2": 14.6, "resistivity_times_mean_free_path_along_worst_axis_1e-16_ohm_m2": 26.9, "spin_polarisation_of_current_percent": 0}, "ground_state": {"method": "r²SCAN", "program": "dft", "energy_above_hull_meV_per_atom": 5, "magnetic_order": "ferromagnetic", "kind_of_order_is_decided_in_this_method": false}, "notes_on_the_results": {"notes": ["The plasma frequency is 4.41 eV in the ab plane and 3.32 along c, with a root mean square of 4.08.", "The resistivity times λ is 14.6 × 10⁻¹⁶ Ω m² in the ab plane and 26.9 along c, with a harmonic mean of 17.2.", "The mean plasma frequency is 2.89 eV for the majority spin and 2.88 eV for the minority spin, which add in squares. In these sums the two spins have 0.11 and 0.22 states per eV and atom, with root-mean-square velocities of 6.53 and 4.55 × 10⁵ m/s. With one relaxation time, the current's spin polarisation is 0%.", "The remaining notes are on the crystal's structure and ground state.", "The magnetic order is undecided, since the lowest states are too close to rank with confidence."]}, "run_times": {"this_property": ["r²SCAN single point with band energies, 8 runs (10 atoms, 676 k-points, spin-polarised): from 22 s (bands at 63 k-points) to 36 s (bands at 320 k-points) on 16 vCPUs (AMD EPYC), summing to 3.9 min.", "BoltzTraP2, band interpolation and Boltzmann transport, 4 runs (10 atoms, 16 bands): from 8 s (63 irreducible k-points) to 16 s (891 irreducible k-points) on 4 vCPUs (AMD EPYC), summing to 42 s.", "Together these used 65 vCPU-minutes."]}}